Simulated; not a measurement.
{"formula": "LaRh6Ge3Si", "space_group": "P-6m2", "property": "optical response and colour of a metal", "method": {"name": "r²SCAN", "program": "dft", "known_error": "In our tests on 21 metals, its reflectance near 633 nm missed the measured one by 4 percentage points in the median, but by 19 to 28 in copper, TiN and AuAl₂, and in an earlier test by 38 in VN."}, "notes": ["The spectrum is that of independent particles, without local fields or spin–orbit coupling. The free electrons' damping isn't calculated, but taken as 0.1 eV. The transitions between bands are smeared by 0.1 eV, and their lifetimes, which would smooth peaks and dips, are left out.", "A reflectance is a flat surface's at normal incidence, and the colour is that of its mirror reflection in daylight. They and ε are means over polarisations. The film is free-standing and has that mean ε, and the sunlight is AM1.5G. The sphere is far smaller than the wavelength, and a value for a range is a mean over photon energy.", "r²SCAN misplaces the f levels of La, so the transitions from or to them are unreliable.", "The lowest plasmon is taken as the first energy at which ε₁ rises through zero with an ε₂ under 2, or under 5 if that zero is sharp. The strongest peak of energy loss can lie far higher. Over 8 eV ε₁ often grazes zero, so the plasmon can be many eV wide, and another zero could have counted. Its energy hasn't been tested against measurement."], "values": {"unscreened_plasma_energy_of_free_electrons_eV": 3.23, "least_unscreened_plasma_energy_over_polarisations_eV": 3.09, "polarisation_of_plasmon_and_onset": "along c", "lowest_plasmon_eV": 17.49, "interband_onset_eV": null, "reflectance_percent": {"450 nm": 51, "550 nm": 51, "633 nm": 56, "650 nm": 57}, "permittivity_at_633_nm": {"ε1": 1.4, "ε2": 24}, "interband_ε2": {"0.5 eV": 30, "0.75 eV": 42, "1 eV": 34, "1.25 eV": 26, "1.5 eV": 25, "2 eV": 23, "3 eV": 15, "5 eV": 9.1}, "colour_CIELAB": {"L*": 77, "a*": 3, "b*": 1, "C*": 3}, "sunlight_absorbed_by_an_opaque_piece_percent": 45, "daylight_through_a_10_nm_film_percent": 22, "width_of_hyperbolic_range_eV": 0.0, "absorption_of_a_small_sphere_in_water_um2_per_um3": {"400 to 700 nm": 13, "700 to 1350 nm": 4.4}, "mean_interband_ε2_from_800_to_2500_nm": 32}, "structure": {"cell": {"a": 7.134, "c": 3.858}, "sites": [["La", "1a", 0, 0, 0], ["Rh", "3j", 0.5301, 0.4699, 0], ["Rh", "3k", 0.2041, 0.7959, 0.5], ["Ge", "3k", 0.7999, 0.2001, 0.5], ["Si", "1c", "1/3", "2/3", 0]], "relaxed_in": "r²SCAN", "starting_structure": "a calculated one from the Open Quantum Materials Database"}, "ground_state": {"method": "r²SCAN", "program": "dft", "energy_above_hull_meV_per_atom": 0, "magnetic_order": "none"}, "notes_on_the_results": {"notes": ["The free electrons' plasma energy is 3.23 eV (3.1 across c and 3.5 along c). The plasmon is given for light polarised along c, where the crystal conducts best. That polarisation's ε₁ first rises through zero at 0.60 eV, but with an ε₂ of 16 that is too damped to count as a plasmon. The lowest zero that is sharp, or has little loss, is the plasmon at 17.49 eV.", "Up to 8 eV, the mean ε₂ of the transitions between bands has a local peak of 43 at 0.8 eV. For light polarised along c, the ε₂ of the transitions between bands is already over 1 at 0.3 eV, the lowest energy that is looked at, so no onset is given. A clear window, in which it stays under 1 just above the plasmon, is looked for only where the plasmon lies under 5 eV.", "At 633 nm, by axis, ε is −1.5 + 22i across c and 7.2 + 26i along c.", "The absorption of a small sphere of it in water has no strong, clear peak between 0.5 and 5 eV, but rises to 47 μm² per μm³ by 5 eV. The sphere's plasmon needs ε₁ near −3.5 and a small ε₂.", "From 4.05 eV to 5.71 eV, ε₁ is negative for one polarisation and positive for another, and that is the widest of several such stretches. But to count as hyperbolic it has to be larger in size than ε₂ in both, and no such range is 0.05 eV wide. Within that stretch it comes nearest at 5.16 eV, where ε is 1.9 + 8.5i across c and −2.6 + 9.6i along c."]}, "run_times": {"this_property": ["r²SCAN single point with independent-particle optics (11 atoms, 396 k-points, 175 bands, k·p interpolation between the k-points): 2.1 min on 4 vCPUs (AMD EPYC)."]}}